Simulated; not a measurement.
{"formula": "Mo2Pd6Pt", "space_group": "C2/m", "property": "orbital make-up of the electronic states", "method": {"name": "r²SCAN, with Löwdin's projections of the states", "program": "our DFT code", "known_error": "In our tests on 61 crystals, our DFT code and VASP agreed within 0.05 eV on a centre and 1 point on a share nine times in ten, but another choice of orbitals often changes a share by 10 to 60% of itself, and typically moves a centre by 0.1 eV, or by 0.3 for an early metal's d and 0.7 for a metal's p."}, "notes": ["Our DFT code projects the states on free atoms' orbitals, made orthogonal by Löwdin's method, and our own script averages over energy, so counts and shares are approximate.", "A shell's centre is the mean energy of the middle 80% of its filled states, over all its element's atoms, and its marks are the means around their 10% and 90% points. Its count includes its share of the bonds, so a formally empty shell has one too.", "Energies are from the Fermi level, and states are counted down to −12 eV, or −17 for Mo 4d. A shell may have gaps between its marks, so its centre is a mean and needn't be a level. Weight in a distant band can pull a mark far out, and the centre too.", "Densities of states are of both spins, and are converged to about 5%, except beside narrow peaks and in dips. Those at the Fermi level are averaged over about 0.1 eV, so beside a steep edge they take in its tail.", "The rest of the states lies in shells that aren't named, such as most elements' outer s, or in no orbital, as between the atoms. Most metals' empty p shells aren't projected on, so their neighbours' counts and shares take in part of that weight.", "These states are calculated without spin–orbit coupling, which would split Pt 5d."], "structure": {"cell": {"a": 11.716, "b": 3.93, "c": 6.162, "beta": 108.53}, "sites": [["Mo", "4i", 0.447, 0, 0.6561], ["Pd", "4i", 0.1075, 0, 0.6649], ["Pd", "4i", 0.2197, 0, 0.337], ["Pd", "4i", 0.3372, 0, 0.0042], ["Pt", "2a", 0, 0, 0]], "relaxed_in": "r²SCAN", "starting_structure": "a calculated one from the Alexandria database"}, "values": {"filled_shells": {"Mo 4d": {"electrons_per_atom": 5.1, "centre_eV": -2.9, "lower_mark_eV": -5.6, "upper_mark_eV": -0.4}, "Pd 4d": {"electrons_per_atom": 9.2, "centre_eV": -3.26, "lower_mark_eV": -5.3, "upper_mark_eV": -1.1}, "Pt 5d": {"electrons_per_atom": 8.9, "centre_eV": -3.65, "lower_mark_eV": -5.6, "upper_mark_eV": -1.1}}, "states_at_the_fermi_level_per_eV_per_atom": 0.88, "mean_states_per_eV_per_atom_in_ranges_from_the_fermi_level": {"−1.5 to 0 eV": 0.99, "−0.3 to 0 eV": 0.86, "0 to 0.3 eV": 0.89, "0 to 1.5 eV": 0.79}, "shares_at_the_fermi_level_percent": {"Pd 4d": 42, "Mo 4d": 40, "Pt 5d": 8, "the rest": 10}, "states_at_the_fermi_level_per_eV_per_atom_of_its_element": {"Mo 4d": 1.6, "Pd 4d": 0.56, "Pt 5d": 0.61}}, "ground_state": {"method": "r²SCAN", "program": "our DFT code", "energy_above_hull_meV_per_atom": 50, "magnetic_order": "none"}, "notes_on_the_results": {"notes": ["Within 1.5 eV of the Fermi level the density of states, per eV and atom and averaged over about 0.1 eV, is highest (1.32) at the lower end of that range. Within 1.5 eV of the Fermi level it is lowest (0.66) at +1.45 eV."]}, "run_times": {"this_property": ["Our DFT code, r²SCAN single point with density of states (9 atoms, 600 k-points, 3,564-point k-mesh for the density of states): 68 s on 16 vCPUs (AMD EPYC)."]}}